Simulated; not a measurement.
{"property": "migration barrier of a dopant or an impurity", "host": "WS2", "host_structure": "bulk 2H", "guest": "Sb", "defect": "interstitial Sb", "charge": 0, "unpaired_electrons": 1, "choice_of_charge": "A rough first look in r²SCAN tried the charges +3, +1, 0 and −1. This one was taken as the lowest of those over part of the gap. It needn't be the stable one at a given Fermi level.", "definition": "The highest point of the lowest path that was found on which the guest can travel without end in at least one direction, counted from the defect's lowest form (a form is a relaxed local minimum), at a fixed charge and spin. As for diffusion in equilibrium, the path needn't pass through that form, though a guest that starts there has to get out of it first. The guest may take a host atom's site while that atom stays beside it (within 3.3 Å for the lowest form, unless the path has a lower one, and about 4.7 Å on the way, or 0.3 Å more in the larger cell). It leaves out the energy to form the defect, and any trapping at others.", "method": "Plane-wave PAW DFT in our DFT code, on the host's measured lattice (Schutte et al., 1987, doi:10.1016/0022-4596(87)90057-0), with the supercell fixed and all atoms free, but for one far atom in each layer, whose two coordinates along the layer were fixed to keep the layers in register. Forms were relaxed from many starts and joined by climbing-image elastic bands, in r²SCAN at 420 eV, in 72 sites with one mean-value k-point. The search then went on from its low forms and hops in 192 sites with one mean-value k-point. In all it took 157 relaxations and 132 bands in r²SCAN. r²SCAN's barrier is from single points on the deciding structures, at 520 eV with 2×2×2 k-points. HSE06's adds to each of those the change from r²SCAN to HSE06 in the 72-site cell, where both relaxed the forms and the bands. HSE06 had no search of its own. The number of unpaired electrons was held, and a path on which it changes could be lower. There is no zero-point, thermal, spin–orbit or added dispersion term.", "known_errors": "Against measured barriers of interstitials, r²SCAN missed 13 in covalent semiconductors, mostly silicon, by 0.11 eV on average (at worst 0.75 too low); 5 of H, Li and He in TiO₂, SnO₂ and In₂O₃ by 0.42 eV on average (at worst 1.15 too low); and 10 loosely measured ones, most in nitrides, by 0.43 eV on average (at worst 1.15 too low). HSE06 did about as well. None was of a halogen or in HfO₂, ZrO₂ or Al₂O₃, and a measured barrier can include trapping or be along a harder direction. The search can miss a lower form or path. A second one, with other random starts and twice the effort, moved 3 of 97 barriers by over 0.1 eV. VASP, on the same structures, came within 0.02 eV of 18 r²SCAN barriers of closed-shell defects in hosts with a gap, on average, and 0.11 at worst.", "doubts": ["Some of these results are doubtful; see the notes after them."], "migration_barrier_eV": {"r2SCAN": 0.6, "HSE06": 0.71}, "r2SCAN_barrier_is_for_travel": "within the (0 0 1) plane", "directions": {"about": "These are r²SCAN's as relaxed, and those by extent count from form A. Directions and planes are in the conventional cell, and stand for their equivalents, which together may span more dimensions than one path does. All but the lowest had a lighter search, and so are upper bounds.", "r2SCAN_barriers_by_extent_of_travel_eV": {"within the (0 0 1) plane": 0.61}, "if_it_never_rests_on_a_host_site": {"r2SCAN_barrier_eV": 0.16, "from_a_form_whose_r2SCAN_energy_is_eV": 0.45, "which_is": "Sb between the sites. Nearest to the guest are 2 S at 2.35 Å and 1 S at 2.93 Å."}}, "path": {"about": "Structures and energies here are r²SCAN's as relaxed, before the final single points, and energies count from form A. A letter stands for all of a form's copies by symmetry, and a hop may be taken either way. Up to five of the lowest forms are listed, with those on the path. Other atoms than those named may lie well off their sites.", "forms": {"A": {"r2SCAN_energy_eV": 0.0, "is": "Sb on a site of S, with a displaced S atom 2.7 Å from it. Nearest to the guest are 1 S at 2.70 Å, 3 W at 2.76 to 2.83 Å and 6 S at 3.14 to 3.23 Å."}, "B": {"r2SCAN_energy_eV": 0.45, "is": "Sb between the sites. Nearest to the guest are 2 S at 2.35 Å and 1 S at 2.93 Å."}, "C": {"r2SCAN_energy_eV": 0.51, "is": "Sb between the sites. Nearest to the guest are 6 S at 2.51 to 2.69 Å."}, "D": {"r2SCAN_energy_eV": 0.66, "is": "Sb 0.4 Å from a site of S, with a displaced S atom 2.6 Å from it. Nearest to the guest are 1 S at 2.56 Å, 3 W at 2.73 to 2.84 Å and 2 S at 3.02 to 3.10 Å."}, "E": {"r2SCAN_energy_eV": 0.73, "is": "Sb between the sites, with a displaced S atom 2.3 Å from it. Nearest to the guest are 1 S at 2.27 Å and 2 S at 2.60 to 2.62 Å."}}, "hops": [{"hop": 1, "between": ["B", "B"], "largest_moves": "Sb by 1.6 Å", "r2SCAN_energies_along_it_eV": [0.46, 0.52, 0.61, 0.51, 0.47], "is_the_highest": true}], "a_sequence_of_hops_that_repeats": [1], "at_the_highest_saddle": "Nearest to the guest are 1 S at 2.28 Å and 2 S at 2.55 Å.", "r2SCAN_top_of_the_lowest_path_found_that_passes_through_A_as_relaxed_eV": 1.3}, "r2SCAN_as_relaxed_by_sites_in_the_supercell_eV": {"72": 0.94, "192": 0.61, "72, for the larger cell's form and saddle": 0.94}, "structures": {"about": "The cells are the host's measured ones. The atoms are those within 4.5 Å of the guest, in Å from it, as r²SCAN relaxed them. The saddle needn't lie beside the lowest form.", "space_group": "P6_3/mmc (194)", "conventional_cell_ang": [[3.153, 0.0, 0.0], [-1.577, 2.731, 0.0], [0.0, 0.0, 12.323]], "supercell_ang": [[12.612, 0.0, 0.0], [-6.306, 10.922, 0.0], [0.0, 0.0, 24.646]], "lowest_form": ["Sb 0.00 0.00 0.00", "S -1.02 2.28 1.03", "W -1.60 -0.96 -2.03", "W 1.61 -0.96 -2.06", "W 0.09 1.75 -2.22", "S 1.58 2.65 -0.57", "S -1.56 2.66 -0.84", "S 3.17 -0.04 -0.48", "S -3.18 -0.03 -0.49", "S 1.59 -2.76 -0.46", "S -1.59 -2.78 -0.45", "S 1.56 -0.99 2.88", "S -1.58 -0.97 2.88", "S 0.01 1.70 3.06", "S 0.00 -0.13 -3.62", "W 3.18 1.76 -2.08", "W 0.00 -3.69 -2.00", "W -3.22 1.73 -2.15", "W -0.01 -0.13 4.50"], "highest_saddle": ["Sb 0.00 0.00 0.00", "S 0.00 -0.58 -2.21", "S 1.64 0.38 1.91", "S -1.65 0.38 1.90", "S 0.00 -2.34 1.79", "S 1.57 2.12 -1.81", "S -1.57 2.12 -1.81", "W 0.00 -0.56 3.41", "S 0.00 3.06 1.75", "S 3.09 -0.53 -1.80", "S -3.09 -0.54 -1.80", "W 1.64 0.39 -3.51", "W -1.65 0.39 -3.51", "S -1.54 -3.25 -1.79", "S 1.54 -3.25 -1.79", "W 0.00 -2.47 -3.48", "S 3.14 -2.35 1.73", "S -3.15 -2.35 1.73", "W -1.58 2.22 3.36", "W 1.58 2.22 3.36"]}, "notes_on_the_results": {"doubts": ["r²SCAN's barrier changed by -0.34 eV from the smaller supercell to the larger, so it may not be converged in the cell's size. The larger has twice as many layers but is only 15% wider, so the guest is hardly more dilute along them."]}, "warnings_in_any_run_including_those_set_aside": {"cutoff_below_recommended": "The cutoff of 420 eV is below the recommended 500 eV.", "changed_spin": "The magnetic moment of an atom or the cell changed by 0.1 Bohr magnetons between two SCF runs.", "lost_moment": "An atom or the cell lost its initial magnetic moment.", "changed_orbitals": "An atom's p, d or f electrons moved to other orbitals or atoms between two SCF runs.", "neb_electronic_states": "The barrier may be based on energies from two different electronic states.", "neb_end_point": "The last end point has a residual force of 0.705 eV/Å, so the barrier from this end point is underestimated.", "barrier_in_doubt": "The path is highest at an end point, so it has no barrier, to the accuracy of force_tolerance.", "gap_may_close": "At image 4 and the last end point: The band gap may be spurious or overestimated because this calculation uses exact exchange with too few k-points."}, "run_times": ["a first look at one charge, with several r²SCAN relaxations side by side, in our DFT code (73 atoms): 708 s on 16 vCPUs (AMD EPYC).", "a stretch of the search, which is many r²SCAN relaxations and elastic bands, in our DFT code, 6 runs (73 atoms): 4,382 to 6,905 s each on 16 vCPUs (AMD EPYC).", "r²SCAN single point, in our DFT code, 2 runs (73 atoms): 20 s each on 16 vCPUs (AMD EPYC).", "a stretch of the search, which is many r²SCAN relaxations and elastic bands, in our DFT code, 3 runs (193 atoms): 3,381 to 8,003 s each on 32 vCPUs (AMD EPYC).", "r²SCAN single point, at the higher cutoff and on the finer mesh, in our DFT code, 3 runs (193 atoms): 440 to 566 s each on 16 vCPUs (AMD EPYC).", "relaxations in r²SCAN and then in HSE06, in our DFT code (73 atoms): 206 s on 16 vCPUs (AMD EPYC).", "elastic bands in r²SCAN and then in HSE06, with their ends' relaxations, in our DFT code, 2 runs (73 atoms): 853 to 2,180 s each on 16 vCPUs (AMD EPYC).", "HSE06 single point, in our DFT code (73 atoms): 163 s on 16 vCPUs (AMD EPYC)."]}